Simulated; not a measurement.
{"formula": "FeIrCuZn", "space_group": "I-4m2", "property": "relaxed structure and formation energy", "method": {"name": "r²SCAN", "program": "dft", "known_error": "On magnetic metals in our tests, it missed measured formation enthalpies by 0.08 eV per atom and volumes by 2% on average. Its competing phases and elements may have used any of our builds. Put on one zero, their energies agreed within 0.13 meV per atom in nine of ten, but about one magnetic run in fifty ended in another state."}, "notes": ["A learned potential took the relaxation's first steps, and DFT finished it. No distortion of lower symmetry was looked for, except any that an order of spins or orbitals brings, so the crystal may be unstable against one.", "The values with spin–orbit coupling rest on a further run, with no atom moved and the spins started along c. All the others leave it out.", "The hull is built from a list of measured and predicted phases of these elements, in the same method. Most of those were relaxed by a learned potential and then loosely by DFT, which in a few left the potential's cell as it was.", "In our tests the cohesive energies of 22 transition metals missed by 0.4 eV per atom on average, and a compound carries its elements' errors in proportion.", "The states at the Fermi level are averaged over about 0.1 eV.", "Our list of phases has no other structure of this formula, so none was compared.", "r²SCAN puts the magnetic metals Cr, Fe and Co too low in energy beside many of their compounds, so one that has been made can seem unstable, most of all where that element is among its competing phases. In our tests, the formation energies of CoSb, Co₂P, Zr₂Co, HfCo₂, FeGe, FeSi and Cr₃Si lay about 0.1 to 0.2 eV per atom above measured ones, but those of Pt's alloys with Cr or Fe (CrPt₃, FePt, FePt₃ and Fe₃Pt) lay about as far below.", "r²SCAN can give a metal moments that are too large, or that the real one lacks, and can choose the wrong order."], "caution": "Some of these results are doubtful; see the notes after them.", "values": {"formation_energy_eV_per_atom": -0.098, "energy_above_hull_meV_per_atom": 83, "cohesive_energy_eV_per_atom": 4.39, "band_gap_eV": 0.0, "states_at_fermi_level_per_eV_per_atom": 0.47, "unenhanced_sommerfeld_coefficient_mJ_per_K2_per_mol_of_atoms": 1.1, "density_g_per_cm3": 12.06, "volume_Å3_per_atom": 12.98, "magnetic_order": "antiferromagnetic", "kind_of_order_is_decided_in_this_method": false, "net_moment_μB_per_formula_unit": 0.0, "formation_energy_with_spin_orbit_eV_per_atom": -0.091, "band_gap_with_spin_orbit_eV": 0.0, "states_at_fermi_level_with_spin_orbit_per_eV_per_atom": 0.45, "dimensions_of_bonding": 3, "is_polar": false, "nearest_neighbours_Å": {"Fe–Cu": 2.57, "Fe–Ir": 2.57, "Ir–Zn": 2.57}, "neighbours": {"Fe": "4 Ir at 2.57 Å, 4 Cu at 2.57 Å and 6 Zn (2 at 2.83 and 4 at 3.03 Å)", "Ir": "4 Fe at 2.57 Å, 4 Zn at 2.57 Å and 6 Cu (2 at 2.83 and 4 at 3.03 Å)", "Cu": "4 Fe at 2.57 Å, 4 Zn at 2.57 Å and 6 Ir (2 at 2.83 and 4 at 3.03 Å)", "Zn": "4 Ir at 2.57 Å, 4 Cu at 2.57 Å and 6 Fe (2 at 2.83 and 4 at 3.03 Å)"}, "lowest_mixture_of_other_formulas": [{"formula": "IrCuZn2", "space_group": "P4/mmm", "share_of_atoms": 0.5, "formation_energy_eV_per_atom": -0.231, "structure_is_from": "Alexandria"}, {"formula": "Fe3Ir", "space_group": "P4/mmm", "share_of_atoms": 0.25, "formation_energy_eV_per_atom": -0.164, "structure_is_by_analogy": true}, {"formula": "FeIr", "space_group": "Pm-3m", "share_of_atoms": 0.125, "formation_energy_eV_per_atom": -0.2, "structure_is_by_analogy": true}, {"formula": "Cu", "share_of_atoms": 0.125}], "energy_above_that_mixture_meV_per_atom": 83}, "structure": {"cell": {"a": 4.281, "c": 5.663}, "sites": [["Fe", "2a", 0, 0, 0], ["Ir", "2c", 0, 0.5, 0.25], ["Cu", "2d", 0, 0.5, 0.75], ["Zn", "2b", 0, 0, 0.5]], "relaxed_in": "r²SCAN", "before_relaxation": {"source": "a calculated one from the Open Quantum Materials Database", "space_group": "F-43m", "cell": {"a": 5.948}, "sites": [["Fe", "4a", 0, 0, 0], ["Ir", "4c", 0.25, 0.25, 0.25], ["Cu", "4d", 0.75, 0.75, 0.75], ["Zn", "4b", 0.5, 0.5, 0.5]]}}, "notes_on_the_results": {"notes": ["In a separate calculation of its elastic constants at 0 K, a strain lowered the structure's energy, so it came out mechanically unstable. These values are for it undistorted.", "The crystal's relaxation began in space group F-43m with 4 atoms in the primitive cell, and didn't keep that symmetry.", "The formation energy is relative to ferromagnetic bcc Fe, fcc Ir, fcc Cu and hcp Zn.", "The magnetic order is undecided, since the lowest states are too close to rank with confidence.", "Against the structure on which the magnetic orders were first compared, the lowest one's relaxation strains the crystal by up to 4.4%."]}, "run_times": {"relaxation_and_ground_state": ["The learned potential PET-OMat, first guess at the structure, which DFT may not use (4 atoms): 8 s on 4 vCPUs (AMD EPYC).", "r²SCAN single point, 11 runs: from 6 s (4 atoms, 9×9×9 k-mesh, light settings) to 70 s (16 atoms, 216 k-points, spin-polarised, light settings) on 4 vCPUs (Intel Xeon), summing to 4.6 min.", "r²SCAN single point, 3 runs (spin-polarised): from 8 s (16 atoms, 256 k-points, light settings) to 70 s (16 atoms, 216 k-points, light settings) on 16 vCPUs, summing to 1.7 min.", "r²SCAN relaxation (4 atoms, 9×9×9 k-mesh, spin-polarised, 4 steps): 14 s on 4 vCPUs (Intel Xeon).", "r²SCAN relaxation, 3 runs (spin-polarised, 5 steps): from 5 s to 18 s (both of those: 8 atoms, 392 k-points) on 16 vCPUs, summing to 31 s.", "r²SCAN single point with band energies (8 atoms, 768 k-points, bands at 207 k-points, spin-polarised): 34 s on 16 vCPUs (Intel Xeon).", "r²SCAN single point with density of states (8 atoms, 245 k-points, 1,960-point k-mesh for the density of states, spin-polarised): 21 s on 16 vCPUs (Intel Xeon).", "r²SCAN+SOC single point with density of states (8 atoms, 245 k-points, 1,960-point k-mesh for the density of states): 61 s on 16 vCPUs (Intel Xeon).", "Together these used 86 vCPU-minutes."]}}